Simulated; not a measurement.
{"fragment": "C2H5", "formula": "C2H5", "face": "Mo(111)", "about": "Part of a network of reactions for the thermal atomic layer deposition of Mo on itself. The slab was cut from the crystal at rev-vdW-DF2's lattice (a = 3.149 Å), and is 9.7 Å thick, with its lowest 50% of atoms held. In rev-vdW-DF2 its surface energy is 8% above that of the lowest face that was tried, (110). In rev-vdW-DF2's tests of this slab with Cl, CO and an adatom, a finer k-mesh than the energies' moved an energy of adsorption by up to 0.03 eV (1.5%), a wider cell (where the site was the same) by 0.010 eV (0.6%), and more held layers by 0.06 eV (3.7%), where the percentages are of those energies' mean size.", "method": "Plane-wave PAW DFT. rev-vdW-DF2 made the structures and vibrations, from starts that learned potentials proposed, and r²SCAN+rVV10, optB88-vdW and RPBE are single points on those structures. optB88-vdW is close kin to rev-vdW-DF2, so their agreement shows little, and RPBE has no dispersion, so it binds large fragments too weakly. A star marks what is adsorbed. Each fragment is alone in its cell on a clean face, where a film that grows is crowded and rough. Energies are electronic, with no zero-point energy unless they say so. The slab is Mo84, with its lowest 42 atoms held, in a cell of 1.20 nm² by 27.5 Å, with a dipole correction. Its k-mesh is 2×2 shifted for structures and 3×3 shifted for energies, which are extrapolated from a Gaussian smearing of 0.2 eV. Each energy had a search for lower electronic states. rev-vdW-DF2's also tested for a magnet, and the other methods have spin only where it found one. Free molecules and solids were relaxed in rev-vdW-DF2 too, in cells and meshes of their own, and each method has one cutoff for them and the slab. Atoms count as bonded within 1.22 times the sum of their covalent radii plus 0.1 Å, and hollows of different stacking aren't told apart. Wavenumbers are with the slab held still, so by the reduced mass the stretch of a bond to one of its atoms is too low, by up to about half where that atom is much the lighter.", "search": "The learned potential PET-MAD relaxed 40 starts, which were made by docking it at random sites. It then tried 16 changes to the lowest. Another learned potential relaxed 96 more starts. DFT relaxed 5 of the proposed structures.", "known_errors": ["Against 9 binding energies of H, O and small molecules on Ru, Rh and Ir, derived from measurements, the mean absolute error was 0.33 eV (29% of the mean size) in rev-vdW-DF2, 0.49 (43%) in r²SCAN+rVV10, 0.33 (29%) in optB88-vdW and 0.29 (25%) in RPBE. In rev-vdW-DF2, all of them were too strong. RPBE's error is mostly that of NH₃ and two alkanes, which it binds too weakly or not at all. In rev-vdW-DF2, 7 differences between them of over 0.2 eV (0.61 on average) were 25% off, and 100% had the right sign. So rev-vdW-DF2 missed our pass mark (0.2 eV and 25%, with differences under 50% off and 85% right in sign). Trends between faces are barely tested. No measured case had a halogen, a precursor or a large ligand, or was on Mo or a compound.", "A random 75 early fragments were searched again, about three times as hard and from another seed. In rev-vdW-DF2 that found a state over 0.1 eV lower (3% of a mean formation energy) in 6 of them, by at most 0.8 eV. The larger ones among them had had about 50 to 65 starts on PET-MAD, where later ones have 112."], "formation_energy_eV": {"reaction": "2 CH4(g) → C2H5* + 1.5 H2(g)", "rev-vdW-DF2": 0.62, "r²SCAN+rVV10": 0.55, "optB88-vdW": 0.62, "RPBE": 1.45, "range": "0.90 eV, 111% of their mean size (0.07 eV without RPBE)", "signs": "agree"}, "in_rev-vdW-DF2": {"bonded": "C to 1 Mo", "bonds_to_the_slab_Å": {"C1–Mo(s)": [2.24]}, "own_bonds_Å": {"C1–H2": 1.13, "C1–H3": 1.13, "C1–C4": 1.53, "C4–H5": 1.11, "C4–H6": 1.1, "C4–H7": 1.11}, "bader_charge_e": -0.52, "bader_charges_e": {"C1": -0.35, "H2": -0.06, "H3": -0.06, "C4": -0.03, "H5": -0.02, "H6": 0.02, "H7": -0.02}, "work_function_eV": {"clean": 4.27, "with_it": 3.98}, "d_band_centre_of_the_bonded_atoms_when_clean_eV": -0.21, "largest_move_of_a_slab_atom_Å": 0.09, "wavenumbers_cm-1": "77 90 191 202 226 404 562 869 916 958 1152 1163 1312 1338 1434 1440 2611 2621 2800 2850 2921", "poses_and_their_eV_above_it_on_the_structures_mesh": [["C to 1 Mo", 0.0], ["C to 2 Mo; C to 1 Mo; H to 1 Mo", 0.14]], "structure_Å": "C1 0.00 0.00 1.49; H2 0.79 0.72 1.87; H3 0.47 -0.96 1.87; C4 -1.31 0.25 2.26; H5 -1.72 1.25 2.01; H6 -1.21 0.23 3.36; H7 -2.06 -0.54 2.01; Mo(s) -0.45 0.08 -0.70"}, "run_times": ["a search for a fragment's poses with the learned potential PET-MAD (91 atoms): 170 s on 16 vCPUs (AMD EPYC).", "relaxations with a learned potential, and not DFT (91 atoms): 13 s on one shared H100.", "rev-vdW-DF2 relaxation of a slab, 6 runs (84 to 91 atoms): 71 to 1,085 s each on 16 vCPUs (AMD EPYC, Intel Xeon).", "rev-vdW-DF2 single point on a slab, with a search for lower electronic states, 3 runs (84 to 91 atoms): 73 to 595 s each on 16 vCPUs (AMD EPYC, Intel Xeon).", "r²SCAN+rVV10 single point on a slab, with a search for lower electronic states, 2 runs (84 to 91 atoms): 220 to 246 s each on 16 vCPUs (AMD EPYC).", "optB88-vdW single point on a slab, with a search for lower electronic states, 2 runs (84 to 91 atoms): 70 to 129 s each on 16 vCPUs (AMD EPYC, Intel Xeon).", "RPBE single point on a slab, with a search for lower electronic states, 2 runs (84 to 91 atoms): 80 to 106 s each on 16 vCPUs (AMD EPYC, Intel Xeon).", "rev-vdW-DF2 force constants of an adsorbate by finite differences in the DFT code, 2 runs (91 atoms): 486 to 1,434 s each on 16 vCPUs (AMD EPYC, Intel Xeon)."]}